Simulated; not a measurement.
{"formula": "Ca3Y", "space_group": "R-3m", "property": "relaxed structure and formation energy", "method": {"name": "r²SCAN", "program": "dft", "known_error": "On alloys and other crystals with few anions or none in our tests, it missed measured formation enthalpies by 0.05 eV per atom and volumes by 1.5% on average. Its competing phases and elements may have used any of our builds. Put on one zero, their energies agreed within 0.13 meV per atom in nine of ten, but about one magnetic run in fifty ended in another state."}, "notes": ["A learned potential took the relaxation's first steps, and DFT finished it. No distortion of lower symmetry was looked for, except any that an order of spins or orbitals brings, so the crystal may be unstable against one.", "The hull is built from a list of measured and predicted phases of these elements, in the same method. Most of those were relaxed by a learned potential and then loosely by DFT, which in a few left the potential's cell as it was.", "In our tests the cohesive energies of 22 transition metals missed by 0.4 eV per atom on average, and a compound carries its elements' errors in proportion.", "The states at the Fermi level are averaged over about 0.1 eV.", "A label such as Ca1 counts that element's sites, in the structure's order.", "The formation energy is relative to fcc Ca and hcp Y (ferromagnetic in r²SCAN, unlike the real metal; the moments lower that metal by about 40 meV per Y atom).", "r²SCAN can give a metal moments that are too large, or that the real one lacks, and can choose the wrong order."], "values": {"formation_energy_eV_per_atom": 0.065, "energy_above_hull_meV_per_atom": 65, "cohesive_energy_eV_per_atom": 2.53, "band_gap_eV": 0.0, "states_at_fermi_level_per_eV_per_atom": 1.0, "unenhanced_sommerfeld_coefficient_mJ_per_K2_per_mol_of_atoms": 2.36, "density_g_per_cm3": 2.16, "volume_Å3_per_atom": 40.28, "magnetic_order": "antiferromagnetic", "kind_of_order_is_decided_in_this_method": true, "net_moment_μB_per_formula_unit": 0.0, "dimensions_of_bonding": 3, "is_polar": false, "nearest_neighbours_Å": {"Ca–Y": 3.77, "Ca–Ca": 3.82}, "neighbours": {"Ca1": "12 Ca (6 at 3.82 and 6 at 3.98 Å) [cuboctahedron]", "Ca2": "3 Y at 3.77 Å and 9 Ca (6 at 3.82 and 3 at 3.98 Å) [cuboctahedron]", "Y": "6 Ca at 3.77 Å and 6 Y at 3.82 Å [cuboctahedron]"}, "lowest_mixture_of_other_formulas": [{"formula": "Ca", "share_of_atoms": 0.75}, {"formula": "Y", "share_of_atoms": 0.25}], "energy_above_that_mixture_meV_per_atom": 65}, "structure": {"cell": {"a": 3.821, "c": 38.22}, "sites": [["Ca", "3a", 0, 0, 0], ["Ca", "6c", 0, 0, 0.2467], ["Y", "3b", 0, 0, 0.5]], "relaxed_in": "r²SCAN", "before_relaxation": {"source": "a calculated one from the Alexandria database", "space_group": "R-3m", "cell": {"a": 3.776, "c": 37.846}, "sites": [["Ca", "3a", 0, 0, 0], ["Ca", "6c", 0, 0, 0.2471], ["Y", "3b", 0, 0, 0.5]]}}, "notes_on_the_results": {"notes": ["Another structure of this formula, one from Alexandria in space group P4/nmm, lies 29 meV per atom below the crystal. That structure has a formation energy of 0.036 eV per atom and 40.4 Å³ per atom, and is listed with 8 atoms in its primitive cell. On its own mesh of k-points, that structure's gap is zero in r²SCAN."]}, "run_times": {"relaxation_and_ground_state": ["The learned potential PET-MAD, first guess at the structure, which DFT may not use (4 atoms): 13 s on 4 vCPUs (AMD EPYC).", "r²SCAN single point, 8 runs: from 3 s (4 atoms, 289 k-points, light settings) to 14 s (8 atoms, 169 k-points, spin-polarised, light settings) on 4 vCPUs (AMD EPYC), summing to 59 s.", "r²SCAN single point, 3 runs (spin-polarised, light settings): from 7 s (8 atoms, 150 k-points) to 61 s (16 atoms, 100 k-points) on 16 vCPUs, summing to 89 s.", "r²SCAN relaxation (4 atoms, 256 k-points, spin-polarised, 6 steps): 24 s on 4 vCPUs (AMD EPYC).", "r²SCAN relaxation, 2 runs (spin-polarised): 15 s (4 atoms, 1,568 k-points, 4 steps) and 46 s (8 atoms, 361 k-points, 5 steps) on 16 vCPUs.", "r²SCAN single point with band energies (8 atoms, 361 k-points, bands at 91 k-points, spin-polarised): 38 s on 16 vCPUs (Intel Xeon).", "Together these used 57 vCPU-minutes."]}}